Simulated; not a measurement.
{"formula": "Ba3InPu2O9", "space_group": "P-3m1", "property": "magnetic ground state among collinear orders", "method": {"name": "r²SCAN", "program": "dft", "known_error": "On compounds of Ce, Yb and the actinides in our tests, it told rightly whether a magnet has a net moment or is an antiferromagnet in 29 of 41, and gave moments to 30 of 43 that have no magnetic order."}, "notes": ["The moments are spins alone, and a site's is that within a sphere whose radius is about 0.4 of its atom's shortest bond.", "A label such as O1 counts that element's sites, in the structure's order.", "The values with spin–orbit coupling rest on a further run, with no atom moved and the spins started along c. All the others leave it out. A small change in an actinide's spin doesn't show that the coupling matters little.", "The polarisation is averaged over about 0.1 eV.", "A partly filled 5f shell has several states in r²SCAN, and a calculation can end in one that is up to 0.1 eV per atom above the lowest, with another gap and another ranking of the magnetic orders.", "The moments on plutonium are the spins alone, without the orbital moment, which opposes the spin and is usually as large or larger. The real moments on plutonium, and their order, may be quite different, or they may vanish.", "r²SCAN can give a metal moments that are too large, or that the real one lacks, and can choose the wrong order."], "caution": "Some of these results are doubtful; see the notes after them.", "structure": {"cell": {"a": 6.093, "c": 7.503}, "sites": [["Ba", "1a", 0, 0, 0], ["Ba", "2d", "1/3", "2/3", 0.3445], ["In", "1b", 0, 0, 0.5], ["Pu", "2d", "1/3", "2/3", 0.8284], ["O", "3e", 0.5, 0, 0], ["O", "6i", 0.1671, 0.8329, 0.6661]], "relaxed_in": "r²SCAN", "starting_structure": "a calculated one from the Alexandria database"}, "values": {"magnetic_order": "ferromagnetic", "kind_of_order_is_decided_in_this_method": false, "net_moment_μB_per_formula_unit": 7.0, "magnetisation_T": 0.34, "site_moments_μB": {"Pu": 3.14, "O1": -0.06, "O2": -0.04}, "spin_polarisation_at_fermi_level_percent": 100, "whole_band_gap_of_the_insulating_spin_eV": 3.56, "with_spin_orbit": {"sizes_of_spin_moments_μB": {"Pu": 2.94}, "net_spin_moment_μB_per_formula_unit": 6.66}, "without_it_on_the_same_k_points": {"sizes_of_spin_moments_μB": {"Pu": 3.14}, "net_spin_moment_μB_per_formula_unit": 7.0}, "list_of_orders_from_another_structure_or_filling": [{"order": "parallel spins", "energy_meV_per_magnetic_atom": 0}, {"order": "spins opposed in none of the Pu–Pu pairs at 4.36 Å and all at 6.05 Å", "energy_meV_per_magnetic_atom": 3.7}, {"order": "spins opposed in 2/3 of the Pu–Pu pairs at 4.36 Å and 1/3 at 6.05 Å", "energy_meV_per_magnetic_atom": 21}, {"order": "spins opposed in 1/3 of the Pu–Pu pairs at 4.36 Å and 2/3 at 6.05 Å", "energy_meV_per_magnetic_atom": 30}, {"order": "spins opposed in all of the Pu–Pu pairs at 4.36 Å and none at 6.05 Å", "energy_meV_per_magnetic_atom": 47}]}, "ground_state": {"method": "r²SCAN", "program": "dft", "energy_above_hull_meV_per_atom": 25}, "notes_on_the_results": {"notes": ["By their coarse meshes of k-points, the list's energies can be several meV off.", "The runs in the list of orders had another structure, spin state or filling of the orbitals than the ground state, so their energies don't measure the coupling of its spins.", "The magnetic order is undecided, since the lowest states are too close to rank with confidence. One of them has opposed spins and no net moment, and the values are for another. The pairs that O bridges at over 140° are Pu–O–Pu at 4.36 Å (180°).", "This is the lowest state found from 18 collinear starts. The list's distances and energies, per Pu, are from rougher runs with fewer k-points, on one structure close to the final one. With the two compared states relaxed and with the full k-points, the best other state lies 3.8 meV per Pu higher. The list leaves out further states, from +47 up.", "Parallel spins gain 61 meV per Pu on leaving the crystal's symmetry, under which the electrons share a degenerate level's orbitals equally. That comes from filling some of those orbitals rather than others, together with the distortion, and mostly from the filling if the atoms hardly move.", "Spin–orbit coupling, which the search of orders leaves out, splits an f shell's levels by itself, so the real crystal may gain nothing by distorting.", "A distortion to a lower symmetry strains the crystal by up to 0.2% and shifts atoms by up to 0.05 Å, which is averaged out in the structure that is given.", "It is a half-metal, with its gap in the minority spin. r²SCAN puts the filled 5f levels of plutonium too high and the empty ones too low, which can close a gap, and then makes its magnetic order and spin polarisation unreliable. Such salts are usually insulators, so the real crystal may well have a gap."]}}